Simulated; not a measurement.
{"formula": "K2PuSnTe4", "space_group": "P2/m", "property": "plasma frequency and Fermi velocity", "method": {"name": "r²SCAN+rVV10", "program": "The DFT code and BoltzTraP2 26.3.1", "known_error": "In our tests on 28 metals, its plasma frequencies missed the measured ones by 13% in the median and were mostly too high, most of all in the magnets Fe and FeSn, at 1.7 and 2.6 times the measured."}, "notes": ["BoltzTraP2 interpolated the bands from 2035 irreducible k-points. The sums over the Fermi surface are at 300 K, without spin–orbit coupling. The plasma frequency is Drude's, unscreened. All electrons are taken to have one mean free path λ, which isn't calculated. Correlations that make electrons heavier are left out.", "In reality an actinide's 5f bands are much changed by spin–orbit coupling and by correlation, which are left out, so these figures are only a rough guide wherever those bands reach the Fermi level.", "These are the figures of the magnetic order that is given, and can change much with that order.", "The remaining notes are on the crystal's structure and ground state.", "A partly filled 5f shell has several states in r²SCAN, and a calculation can end in one that is up to 0.1 eV per atom above the lowest, with another gap and another ranking of the magnetic orders. In our tests, r²SCAN's volumes for metals with moments on plutonium ran from 6% too small to 10% too large.", "The ground state's moments on plutonium are the spins alone, without the orbital moments that spin–orbit coupling brings. The real moments on plutonium, and their order, may be quite different, and in many such metals they vanish.", "DFT can miss strong correlation in the 5f bands of plutonium, so the real states at the Fermi level may be quite different.", "r²SCAN+rVV10 can give a metal moments that are too large, or that the real one lacks, and can choose the wrong order."], "caution": "The crystal's structure or ground state is in some doubt; see the notes after the results.", "structure": {"cell": {"a": 7.884, "b": 4.505, "c": 8.471, "beta": 107.65}, "sites": [["K", "1a", 0, 0, 0], ["K", "1e", 0.5, 0.5, 0], ["Pu", "1f", 0, 0.5, 0.5], ["Sn", "1g", 0.5, 0, 0.5], ["Te", "2m", 0.239, 0, 0.7109], ["Te", "2n", 0.2642, 0.5, 0.2914]], "relaxed_in": "r²SCAN+rVV10", "starting_structure": "a calculated one from the Alexandria database"}, "values": {"plasma_frequency_eV": 1.58, "rms_fermi_velocity_1e5_m_per_s": 2.35, "resistivity_times_mean_free_path_1e-16_ohm_m2": 50.9, "lowest_plasma_frequency_eV": 0.33, "highest_plasma_frequency_eV": 2.02, "resistivity_times_mean_free_path_along_best_axis_1e-16_ohm_m2": 30.5, "resistivity_times_mean_free_path_along_worst_axis_1e-16_ohm_m2": 901}, "ground_state": {"method": "r²SCAN+rVV10", "program": "dft", "energy_above_hull_meV_per_atom": 41, "magnetic_order": "antiferromagnetic", "kind_of_order_is_decided_in_this_method": false}, "notes_on_the_results": {"notes": ["The plasma frequency is 2.02 eV along b, 1.80 along a and 0.33 normal to the ab plane, with a root mean square of 1.58. On their own k-mesh, these sums have 0.62 states per eV and atom at the Fermi level.", "The resistivity times λ is 30.5 × 10⁻¹⁶ Ω m² along b, 40.0 along a and 901 normal to the ab plane, with a harmonic mean of 50.9.", "The remaining notes are on the crystal's structure and ground state.", "The magnetic order is undecided, since the lowest states are too close to rank with confidence.", "Spin–orbit coupling takes the ground state's density of states at the Fermi level from 0.60 to 0.41 per eV per atom. So large a change may come from a sharp peak, and is then unreliable."]}, "run_times": {"this_property": ["r²SCAN+rVV10 single point with band energies, 3 runs (16 atoms, 180 k-points, spin-polarised): from 3.9 min (bands at 46 k-points) to 8.5 min (bands at 509 k-points) on 16 vCPUs (AMD EPYC), summing to 20 min.", "r²SCAN+rVV10 single point with band energies, 10 runs (16 atoms, 180 k-points, spin-polarised): from 5.9 min (bands at 117 k-points) to 9.4 min (bands at 509 k-points) on 32 vCPUs (Intel Xeon), summing to 72 min.", "BoltzTraP2, band interpolation and Boltzmann transport, 5 runs (16 atoms, 10 bands): from 2 s (46 irreducible k-points) to 18 s (2,035 irreducible k-points) on 4 vCPUs, summing to 30 s.", "Together these used 44 vCPU-hours."]}}